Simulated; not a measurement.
{"series": "The (31-44) twin boundary in hcp crystals", "what_changes": "the crystal", "about": "These values are gathered from the members' own records, and the series may have further members that aren't given here. A pair of members is compared in the methods that have both. The methods disagree on it if two put it in opposite orders, each by more than any stated margin, and it's otherwise too close to tell if one is within that margin. Signs are counted likewise. A percentage is null where the mean size is within the margin. Agreement between methods doesn't show that they're right.", "quantities": [{"quantity": "the boundary's energy, in J/m²", "methods_and_checks": [{"for": ["Co"], "about": "DFT at 0 K in the DFT code, on the lowest form that a search with potentials found, but for any that was set aside. The parted faces keep the boundary's repeat, with no larger reconstruction, and may keep part of the boundary. This sort missed its lab check, of clean boundaries in metals. The median of three of our higher-energy boundaries stood for a polycrystal. The energies were measured hot, and ours are at 0 K. Works of separation are unchecked."}, {"for": ["Hf", "Re", "Ru", "Ti", "Zr"], "about": "DFT at 0 K in the DFT code, on the lowest form that a search with potentials found, but for any that was set aside. r²SCAN relaxed it, and PBEsol and RPBE are single points, scaled to their own bulk volumes. The parted faces keep the boundary's repeat, with no larger reconstruction, and may keep part of the boundary. This sort missed its lab check, of clean boundaries in metals. The median of three of our higher-energy boundaries stood for a polycrystal. The energies were measured hot, and ours are at 0 K. Works of separation are unchecked."}], "members": [{"member": "Co"}, {"member": "Hf", "note": "The grains are distorted even in their middles (an atom's neighbours lie up to 0.14 Å from their places), so the two boundaries interact. ", "r²SCAN": 0.994, "PBEsol": 0.919, "RPBE": 0.917}, {"member": "Re", "note": "The grains are distorted even in their middles (an atom's neighbours lie up to 0.13 Å from their places), so the two boundaries interact. ", "r²SCAN": 1.66, "PBEsol": 1.85, "RPBE": 1.613}, {"member": "Ru", "r²SCAN": 2.098, "PBEsol": 2.251, "RPBE": 1.923}, {"member": "Ti", "note": "In our r²SCAN single points the ω phase lies about 15 meV an atom below hcp, so an ω-like core would be favoured. The grains are distorted even in their middles (an atom's neighbours lie up to 0.13 Å from their places), so the two boundaries interact. ", "r²SCAN": 0.816, "PBEsol": 0.762, "RPBE": 0.77}, {"member": "Zr", "note": "In our r²SCAN single points the ω phase lies about 15 meV an atom below hcp, so an ω-like core would be favoured. Few or none of the search's random starts led straight to this form, so a lower one may well exist. With all its atoms free, the cleaved cell's thin grains or its second boundary changed, and r²SCAN's work of separation was 2.43 J/m². So the half of it around that boundary was held, which can leave the work a few per cent high. The grains are distorted even in their middles (an atom's neighbours lie up to 0.20 Å from their places), so the two boundaries interact. 55% of the cell's atoms fit neither grain, so this is a wide layer, perhaps of another phase, whose energy needn't be a sharp boundary's and may depend on the cell.", "r²SCAN": 0.689, "PBEsol": 0.652, "RPBE": 0.668}]}, {"quantity": "the work of separation, in J/m²", "methods_and_checks": [{"for": ["Co"], "about": "DFT at 0 K in the DFT code, on the lowest form that a search with potentials found, but for any that was set aside. The parted faces keep the boundary's repeat, with no larger reconstruction, and may keep part of the boundary. This sort missed its lab check, of clean boundaries in metals. The median of three of our higher-energy boundaries stood for a polycrystal. The energies were measured hot, and ours are at 0 K. Works of separation are unchecked."}, {"for": ["Hf", "Re", "Ru", "Ti", "Zr"], "about": "DFT at 0 K in the DFT code, on the lowest form that a search with potentials found, but for any that was set aside. r²SCAN relaxed it, and PBEsol and RPBE are single points, scaled to their own bulk volumes. The parted faces keep the boundary's repeat, with no larger reconstruction, and may keep part of the boundary. This sort missed its lab check, of clean boundaries in metals. The median of three of our higher-energy boundaries stood for a polycrystal. The energies were measured hot, and ours are at 0 K. Works of separation are unchecked."}], "members": [{"member": "Co"}, {"member": "Hf", "note": "The grains are distorted even in their middles (an atom's neighbours lie up to 0.14 Å from their places), so the two boundaries interact. ", "r²SCAN": 3.18, "PBEsol": 3.25, "RPBE": 2.65}, {"member": "Re", "note": "The grains are distorted even in their middles (an atom's neighbours lie up to 0.13 Å from their places), so the two boundaries interact. ", "r²SCAN": 5.81, "PBEsol": 5.99, "RPBE": 4.99}, {"member": "Ru", "r²SCAN": 4.65, "PBEsol": 4.93, "RPBE": 3.83}, {"member": "Ti", "note": "In our r²SCAN single points the ω phase lies about 15 meV an atom below hcp, so an ω-like core would be favoured. The grains are distorted even in their middles (an atom's neighbours lie up to 0.13 Å from their places), so the two boundaries interact. ", "r²SCAN": 3.33, "PBEsol": 3.72, "RPBE": 2.98}, {"member": "Zr", "note": "In our r²SCAN single points the ω phase lies about 15 meV an atom below hcp, so an ω-like core would be favoured. Few or none of the search's random starts led straight to this form, so a lower one may well exist. With all its atoms free, the cleaved cell's thin grains or its second boundary changed, and r²SCAN's work of separation was 2.43 J/m². So the half of it around that boundary was held, which can leave the work a few per cent high. The grains are distorted even in their middles (an atom's neighbours lie up to 0.20 Å from their places), so the two boundaries interact. 55% of the cell's atoms fit neither grain, so this is a wide layer, perhaps of another phase, whose energy needn't be a sharp boundary's and may depend on the cell.", "r²SCAN": 2.95, "PBEsol": 3.07, "RPBE": 2.5}]}, {"quantity": "the excess volume, in Å³/Å²", "methods_and_checks": [{"for": ["Co"], "about": "DFT at 0 K in the DFT code, on the lowest form that a search with potentials found, but for any that was set aside. The parted faces keep the boundary's repeat, with no larger reconstruction, and may keep part of the boundary. This sort missed its lab check, of clean boundaries in metals. The median of three of our higher-energy boundaries stood for a polycrystal. The energies were measured hot, and ours are at 0 K. Works of separation are unchecked."}, {"for": ["Hf", "Re", "Ru", "Ti", "Zr"], "about": "DFT at 0 K in the DFT code, on the lowest form that a search with potentials found, but for any that was set aside. r²SCAN relaxed it, and PBEsol and RPBE are single points, scaled to their own bulk volumes. The parted faces keep the boundary's repeat, with no larger reconstruction, and may keep part of the boundary. This sort missed its lab check, of clean boundaries in metals. The median of three of our higher-energy boundaries stood for a polycrystal. The energies were measured hot, and ours are at 0 K. Works of separation are unchecked."}], "members": [{"member": "Co"}, {"member": "Hf", "note": "The grains are distorted even in their middles (an atom's neighbours lie up to 0.14 Å from their places), so the two boundaries interact. ", "r²SCAN": 0.11}, {"member": "Re", "note": "The grains are distorted even in their middles (an atom's neighbours lie up to 0.13 Å from their places), so the two boundaries interact. ", "r²SCAN": 0.25}, {"member": "Ru", "r²SCAN": 0.3}, {"member": "Ti", "note": "In our r²SCAN single points the ω phase lies about 15 meV an atom below hcp, so an ω-like core would be favoured. The grains are distorted even in their middles (an atom's neighbours lie up to 0.13 Å from their places), so the two boundaries interact. ", "r²SCAN": 0.07}, {"member": "Zr", "note": "In our r²SCAN single points the ω phase lies about 15 meV an atom below hcp, so an ω-like core would be favoured. Few or none of the search's random starts led straight to this form, so a lower one may well exist. With all its atoms free, the cleaved cell's thin grains or its second boundary changed, and r²SCAN's work of separation was 2.43 J/m². So the half of it around that boundary was held, which can leave the work a few per cent high. The grains are distorted even in their middles (an atom's neighbours lie up to 0.20 Å from their places), so the two boundaries interact. 55% of the cell's atoms fit neither grain, so this is a wide layer, perhaps of another phase, whose energy needn't be a sharp boundary's and may depend on the cell.", "r²SCAN": 0.05}]}]}